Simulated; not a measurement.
{"formula": "BiSiF7", "space_group": "P2_1", "property": "electronic permittivity and Born charges", "method": {"name": "HSE06 perturbation theory, with the ions held, on the structure from r²SCAN", "program": "dft", "known_error": "In our tests of HSE06 on 19 crystals without moments, the electronic permittivity was typically 2% from the measured one, and at worst 35% too low."}, "notes": ["The indices and the reflectance, at normal incidence, hold well below the gap and above the vibrations, and the polarisability is by Clausius and Mossotti's relation. A single permittivity is a mean over directions, and the single index and the reflectance follow from the mean electronic permittivity. The principal indices are listed lowest first, and the birefringence is their spread.", "Tensors have x along a and y in the plane of a and b, and a Born tensor is that of the atom at its site's listed position, with a row for each direction of the field. An element's sites are numbered in the structure's order.", "The structure's stability wasn't tested in HSE06.", "The values leave out spin–orbit coupling.", "The remaining notes are on the crystal's structure and ground state.", "Without spin–orbit coupling, the gap in r²SCAN of a compound of Pb, Bi or Po can be far wider than the real one, as it is in PbTe and Bi₂Te₃.", "With spin–orbit coupling a gap in r²SCAN is usually too narrow, so it needn't be nearer the real one than the gap without."], "values": {"electronic_permittivity": 2.36, "refractive_index": 1.54, "principal_refractive_indices": [1.53, 1.531, 1.545], "birefringence": 0.015, "reflectance_below_the_gap": 0.045, "electronic_polarisability_Å3_per_formula_unit": 8.82, "electronic_permittivity_tensor": [[2.36, 0, 0.02], [0, 2.34, 0], [0.02, 0, 2.37]], "born_charges_e": [{"site": "Bi", "mean": 4.41, "tensor": [[4.42, -0.08, 0.21], [-0.27, 4.26, -0.06], [0.14, 0.26, 4.56]]}, {"site": "Si", "mean": 4.18, "tensor": [[4.28, -0.27, -0.26], [0.2, 4.12, -0.06], [-0.02, 0.14, 4.15]]}, {"site": "F1", "mean": -1.16, "tensor": [[-1.39, -0.6, 0.15], [-0.77, -1.33, 0.12], [0.27, 0.21, -0.76]]}, {"site": "F2", "mean": -1.34, "tensor": [[-0.87, -0.41, -0.56], [-0.42, -1.67, -0.91], [-0.51, -0.79, -1.48]]}, {"site": "F3", "mean": -1.21, "tensor": [[-1.52, 0.8, 0.24], [0.71, -1.35, -0.12], [0.31, -0.22, -0.75]]}, {"site": "F4", "mean": -1.29, "tensor": [[-0.7, 0.03, -0.06], [-0.04, -0.67, -0.04], [0.01, -0.07, -2.51]]}, {"site": "F5", "mean": -1.12, "tensor": [[-0.97, 0, 0.63], [-0.05, -0.67, 0.08], [0.34, -0.01, -1.72]]}, {"site": "F6", "mean": -1.29, "tensor": [[-1.78, 0.86, -0.2], [0.84, -1.34, 0.14], [-0.32, 0.26, -0.76]]}, {"site": "F7", "mean": -1.18, "tensor": [[-1.48, 0.75, -0.15], [0.68, -1.34, 0.16], [-0.21, 0.17, -0.73]]}]}, "structure": {"cell": {"a": 5.915, "b": 5.185, "c": 7.864, "beta": 100.4}, "sites": [["Bi", "2a", 0.1689, 0, 0.1841], ["Si", "2a", 0.2996, 0.0233, 0.7174], ["F", "2a", 0.0681, 0.8357, 0.7176], ["F", "2a", 0.1031, 0.6301, 0.0387], ["F", "2a", 0.127, 0.2921, 0.7105], ["F", "2a", 0.2535, 0.0156, 0.5013], ["F", "2a", 0.3488, 0.0452, 0.9386], ["F", "2a", 0.4739, 0.7227, 0.2852], ["F", "2a", 0.4752, 0.7674, 0.732]], "relaxed_in": "r²SCAN", "starting_structure": "a guess, made by putting other elements into another crystal's structure, and relaxing or resizing it with learned potentials"}, "ground_state": {"method": "r²SCAN", "program": "dft", "energy_above_hull_meV_per_atom": 0, "magnetic_order": "none"}, "run_times": {"this_property": ["HSE06 single point (18 atoms, 12 k-points): 11 s on 16 vCPUs (AMD EPYC).", "HSE06 DFPT permittivity and Born charges with their ground state (18 atoms, 12 k-points, further k-points of its own for the field's response): 59 s on 16 vCPUs (AMD EPYC).", "Together these used 19 vCPU-minutes."]}}